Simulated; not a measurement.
{"step": "(Cp)* → CHCHCHCHCH*", "abbreviations": {"Cp": "cyclopentadienyl, C5H5"}, "face": "NiSi₂(111)", "about": "Part of a network of reactions for the thermal atomic layer deposition of NiSi2 on itself. The slab was cut from the crystal at rev-vdW-DF2's lattice (a = 5.437 Å), and is 10.9 Å thick, with its lowest 50% of atoms held and Si outermost. In rev-vdW-DF2 it had the lowest surface energy of 18 endings of 9 low-index faces that aren't polar, each in its smallest cell, at chemical potentials midway between those of the film's equilibria with its two neighbouring solids. In rev-vdW-DF2's tests of this slab with Cl, CO and an adatom, a finer k-mesh than the energies' moved an energy of adsorption by up to 0.02 eV (2.5%), a wider cell (where the site was the same) by 0.009 eV (1.1%), and more held layers by 0.01 eV (1.2%), where the percentages are of those energies' mean size.", "method": "Plane-wave PAW DFT in our DFT code. rev-vdW-DF2 made the structures and vibrations, from starts that learned potentials proposed, and r²SCAN+rVV10, optB88-vdW and RPBE are single points on those structures. optB88-vdW is close kin to rev-vdW-DF2, so their agreement shows little, and RPBE has no dispersion, so it binds large fragments too weakly. A star marks what is adsorbed. Each fragment is alone in its cell on a clean face, where a film that grows is crowded and rough. Energies are electronic, with no zero-point energy unless they say so. The slab is Ni36Si72, with its lowest 54 atoms held, in a cell of 1.15 nm² by 27.5 Å, with a dipole correction. Its k-mesh is 2×2 shifted for structures and 3×3 shifted for energies, which are extrapolated from a Gaussian smearing of 0.2 eV. Each energy had a search for lower electronic states. rev-vdW-DF2's also tested for a magnet, and the other methods have spin only where it found one. Wavenumbers are with the slab held still, so by the reduced mass the stretch of a bond to one of its atoms is too low, by up to about half where that atom is much the lighter. Reactants and products are each at their lowest found, and apart, from runs that aren't among those timed here. Atoms count as bonded within 1.22 times the sum of their covalent radii plus 0.1 Å, and hollows of different stacking aren't told apart.", "search": "The learned potential PET-MAD began 18 scans and 40 guesses with the bonds half made, and refined the lowest, which it also tried at 24 other places. Another learned potential climbed from 32 copies of the lowest tops. DFT tried 1 of the lowest paths, and a lower one may exist. Moves between sites and conformers are taken to be faster than the step. One calculator jumped between all these structures, which is the likely cause of any warning on its trajectory's energy.", "known_errors": ["Against 15 barriers of small molecules on Ru, Rh, Ir and NiAl, derived from measurements (three are those of functionals that match molecular beams, one of them RPBE), the mean absolute error was 0.41 eV (46% of the mean size) in rev-vdW-DF2, 0.50 (55%) in r²SCAN+rVV10, 0.35 (39%) in optB88-vdW and 0.16 (18%) in RPBE. On average rev-vdW-DF2 put the 7 from the gas 0.56 eV (77%) too low, the 5 splittings on the surface 0.29 eV (31%) too low and the 3 recombinations 0.28 eV (22%) too high. In rev-vdW-DF2, 29 differences between them of over 0.2 eV (0.87 on average) were 58% off, and 86% had the right sign. So rev-vdW-DF2 missed our pass mark (0.2 eV and 25%, with differences under 50% off and 85% right in sign). RPBE met it. Trends between faces are barely tested. No measured case had a halogen, a precursor or a large ligand, or was on Mo or a silicide.", "A random 162 steps were searched again on PET-MAD alone, about three times as hard and from another seed. In rev-vdW-DF2 its top was over 0.1 eV lower (about 14% of a typical barrier) in 24, and that much higher in 11. Only 10 of the lower ones were converged saddles that lead to the products, and those were at most 0.5 eV lower.", "As a test of the program alone, VASP made r²SCAN+rVV10 single points on the same structures for 1099 steps of smaller fragments without spin. Its barriers differed from our DFT code's by a mean 0.004 eV (0.6% of their mean size), and by at most 0.03."], "outcome": "The top is a saddle that was converged on DFT's forces, with a negative curvature along its mode. DFT relaxations from its two sides gave the structures before and after it. Those could stop at 0.05 eV/Å, so either may be a shelf and no true minimum.", "top_above_the_reactants_eV": {"rev-vdW-DF2": 1.66, "r²SCAN+rVV10": 1.63, "optB88-vdW": 1.69, "RPBE": 1.88, "range": "0.25 eV, 15% of their mean size (0.06 eV without RPBE)"}, "reaction_energy_eV": {"rev-vdW-DF2": 0.44, "r²SCAN+rVV10": 0.29, "optB88-vdW": 0.39, "RPBE": 0.52, "range": "0.23 eV, 56% of their mean size (0.15 eV without RPBE)", "signs": "agree"}, "rates": {"about": "By transition-state theory, at kT/h over the highest in free energy of the top and the two sides, with no tunnelling, diffusion or count of equivalent paths. Where two fragments meet, a constant is per site, and is to be multiplied by both coverages. The adsorbate's atoms vibrate harmonically on a rigid slab, with imaginary modes and those under 50 cm⁻¹ raised to that, which understates the entropy of what is loosely bound.", "°C": [200, 300, 400], "forward": {"rev-vdW-DF2_zero_point_change_to_the_top_eV": -0.12, "rev-vdW-DF2_prefactor_over_the_top_at_300_°C_per_s": "5.6e+11", "log10_rate_constant_per_s": {"rev-vdW-DF2": [-4.8, -1.9, 0.2], "r²SCAN+rVV10": [-4.4, -1.5, 0.5], "optB88-vdW": [-5.1, -2.1, 0.0], "RPBE": [-7.1, -3.8, -1.4], "range": [2.7, 2.3, 1.9], "range_without_RPBE": [0.7, 0.6, 0.5]}}, "backward": {"rev-vdW-DF2_zero_point_change_to_the_top_eV": -0.08, "rev-vdW-DF2_prefactor_over_the_top_at_300_°C_per_s": "4.7e+12", "log10_rate_constant_per_s": {"rev-vdW-DF2": [0.5, 2.6, 4.2], "r²SCAN+rVV10": [-0.8, 1.6, 3.3], "optB88-vdW": [-0.4, 1.9, 3.6], "RPBE": [-1.1, 1.4, 3.1], "range": [1.6, 1.2, 1.1], "range_without_RPBE": [1.3, 1.0, 0.9]}}}, "in_rev-vdW-DF2": {"apart": {"(Cp)*": "C to 1 Si", "CHCHCHCHCH*": "C to 1 Si (×3)"}, "along_the_path": {"before": {"eV_against_the_top_on_the_structures_mesh": -1.57, "parting_C1–C3_Å": 1.57, "bonded": "C to 1 Si (×3)"}, "top": {"eV_against_the_top_on_the_structures_mesh": 0.0, "parting_C1–C3_Å": 2.45, "bonded": "C to 1 Si (×2); C to 1 Ni and 1 Si"}, "after": {"eV_against_the_top_on_the_structures_mesh": -1.1, "parting_C1–C3_Å": 3.09, "bonded": "C to 1 Si; C to 1 Ni and 1 Si"}}, "at_the_top": {"bonds_to_the_slab_Å": {"C1–Si(s)": [1.84], "C3–Si(s)": [1.9], "C3–Ni(s)": [2.19], "C5–Si(s)": [2.0]}, "own_bonds_Å": {"C3–C5": 1.53, "C5–C7": 1.49, "C1–C9": 1.45, "C7–C9": 1.35}, "bader_charge_e": -1.86, "bader_charges_e": {"C1": -0.74, "C3": -0.8, "C5": -0.49, "C7": -0.03, "C9": -0.03}, "work_function_eV": {"clean": 4.74, "with_it": 4.22}, "d_band_centre_of_the_bonded_atoms_when_clean_eV": -2.67, "largest_move_of_a_slab_atom_Å": 0.13, "wavenumbers_cm-1": "374i 122 143 215 261 296 376 487 538 572 659 696 739 818 910 911 978 985 1037 1113 1124 1177 1217 1339 1563 2902 2949 2969 3007 3073", "structure_Å": "C1 0.00 0.00 1.74; H2 -0.82 0.46 2.31; C3 -0.58 -2.33 1.26; H4 -1.13 -1.82 2.07; C5 0.80 -2.82 1.69; H6 0.78 -3.80 2.21; C7 1.51 -1.80 2.50; H8 2.38 -2.12 3.08; C9 1.13 -0.50 2.50; H10 1.67 0.21 3.14; Si(s) 0.00 0.39 -0.06; Ni(s) -0.07 -1.81 -0.80; Si(s) -1.87 -3.05 0.07; Si(s) 1.84 -3.05 0.00"}}, "run_times": ["a search for a fragment's poses with the learned potential PET-MAD (118 atoms): 851 s on 16 vCPUs (AMD EPYC).", "a search for a step's saddles with the learned potential PET-MAD (118 atoms): 1,717 s on 16 vCPUs (AMD EPYC).", "rev-vdW-DF2 search for a saddle and its ends in our DFT code, with the learned potential PET-MAD choosing the steps (118 atoms): 1,014 s on 16 vCPUs (AMD EPYC).", "rev-vdW-DF2 relaxation of a slab in our DFT code (108 atoms): 33 s on 16 vCPUs (AMD EPYC).", "rev-vdW-DF2 single point on a slab in our DFT code, with a search for lower electronic states, 3 runs (108 to 118 atoms): 26 to 540 s each on 16 vCPUs (AMD EPYC).", "r²SCAN+rVV10 single point on a slab in our DFT code, with a search for lower electronic states, 2 runs (108 to 118 atoms): 128 to 266 s each on 16 vCPUs (AMD EPYC).", "optB88-vdW single point on a slab in our DFT code, with a search for lower electronic states, 2 runs (108 to 118 atoms): 47 to 70 s each on 16 vCPUs (AMD EPYC).", "RPBE single point on a slab in our DFT code, with a search for lower electronic states, 2 runs (108 to 118 atoms): 45 to 71 s each on 16 vCPUs (AMD EPYC).", "searches for saddles and their ends with a learned potential, and not DFT (118 atoms): 21 s on one shared H100.", "rev-vdW-DF2 force constants of an adsorbate by finite differences in our DFT code, 2 runs (118 atoms): 666 to 710 s each on 16 vCPUs (AMD EPYC)."]}